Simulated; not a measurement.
{"step": "Si–H + H′₂ → Si–H′ + HH′", "site": "a dangling bond on Si, backed by two Si and one O", "place": "1.2 Å into the Si from interface 1, Si(001) under SiO₂", "stack": "SiO₂ on Si(001)", "series": ["a molecule that takes the H off one passivated site (at H133, a dangling bond on Si, backed by two Si and one O) in a stack of SiO₂ on Si(001), by the molecule", "the step X–H + H′₂ → X–H′ + HH′ (X is the site's own atom), at the dangling bonds in a stack of SiO₂ on Si(001)"], "model": "The clean cell has 258 atoms and is 12.2 × 12.2 Å in the plane. It repeats 18 Å of Si and 12 Å of amorphous SiO₂, with no vacuum. In the plane the Si has r²SCAN's lattice constant (a = 5.444 Å). The film is one small, fully bonded network of about 2.3 g/cm³, which stands in for the glass. The channel's atoms with one, two and three bonds to O number 2, 6 and 2 at interface 1, and 4, 5 and 2 at interface 2. The cell is one of 48 networks that were annealed by switching bonds under a model of springs, with six H atoms on chosen sorts of site. The learned potential PET-MAD relaxed the lowest, and r²SCAN chose among eight for a low energy, a clean gap, a small field in the channel and a usual density. The cell was aged until 47 anneals and pushes with PET-MAD proposed nothing that r²SCAN put 0.01 eV lower. r²SCAN then relaxed its atoms and its period. A real interface has many local structures, and this is only one.", "method": "Plane-wave PAW DFT in our DFT code, with waves that fade out about a cutoff of 510 eV and end at 561, the one k-point (¼, ¼, ¼) and 0.01 eV of Gaussian smearing. A model of springs sketched routes for this step, with its possible partners and the sides from which they meet. A learned potential followed those, and proposed 2 routes. The meta-GGA r²SCAN took a single point at each one's top, and relaxed the ends of the lowest 1, with all atoms free in a fixed lattice. It ran a climbing-image nudged elastic band of five inner images on 1 of them. The screened hybrid HSE06 then relaxed that route's ends and band again. The values in the double range-separated hybrid HISS are single points on HSE06's structures. The values in r²SCAN+rVV10 and the GGA RPBE are single points on r²SCAN's structures. The periodic images of each stage's fitted dipole are removed by this study's own model of layered dielectrics. Every functional's start, top and end were solved with a search for lower electronic states. This is one step at one site of one model, and another mechanism can be lower. The energies have no vibrations, tunnelling or temperature.", "known_errors": "Against 10 measured activation energies of H₂'s reaction with dangling bonds and of the H's loss, with zero-point terms, HSE06 was 0.35 eV off on average (16% of their size). That missed our marks, but beat predicting no change between like cases. The others' mean misses were: HISS 0.36 eV (17%), r²SCAN 0.39 eV (18%). At the Si and Ge of a channel, its barriers counted from H₂ in the gas were on average 0.33 eV too low (21%), and its energies to free an H atom 0.48 eV too high (18%). Some of the measured barriers count from H₂ dissolved in the oxide, which could move that first error by 0.1 eV (6%) either way. Those are all in Si, SiGe, SiC or SiO₂, and no other material's, passivant's or step's energy was checked. In 162 cases drawn at random, a wider search from another seed found a top over 0.1 eV lower in r²SCAN for 11, by up to 1.05 eV (65% of its barrier). In 124 cases, VASP's r²SCAN barrier on the same structures differed by 0.01 eV on average (0.9%).", "conventions": "The reaction energy is the end's less the start's. Each is this route's own local minimum, with the reactants or the products side by side, and their lowest form can lie well under it. Atoms keep their numbers in the clean stack, but for added ones and the site's own H, which follow those, and z runs across the layers. Each near atom is given in one periodic image, so a bond may cross the cell's edge. An IAO charge is an atom's charge in our DFT code's intrinsic atomic orbitals.", "bonds_in_HSE06": {"broken": ["Si128–H259", "H260–H261"], "formed": ["Si128–H260", "H259–H261"]}, "barrier_eV": {"HSE06": 2.09, "HISS": 2.23, "r²SCAN": 2.07, "r²SCAN+rVV10": 2.06, "RPBE": 2.15}, "reverse_barrier_eV": {"HSE06": 1.53, "HISS": 1.69, "r²SCAN": 1.45, "r²SCAN+rVV10": 1.44, "RPBE": 1.34}, "reaction_energy_eV": {"HSE06": 0.56, "HISS": 0.54, "r²SCAN": 0.62, "r²SCAN+rVV10": 0.62, "RPBE": 0.81}, "eV over the neutral passivated site alone and H₂ in the gas": {"start": {"HSE06": 0.01, "HISS": 0.0, "r²SCAN": -0.03, "r²SCAN+rVV10": -0.11, "RPBE": 0.09}, "top": {"HSE06": 2.09, "HISS": 2.23, "r²SCAN": 2.04, "r²SCAN+rVV10": 1.95, "RPBE": 2.24}, "end": {"HSE06": 0.57, "HISS": 0.54, "r²SCAN": 0.59, "r²SCAN+rVV10": 0.5, "RPBE": 0.9}}, "agreement_of_the_functionals": {"spread_of_the_barrier": "0.17 eV, or 8% of HSE06's barrier", "all_give_the_reaction_energy_one_sign": true}, "paths": {"HSE06": {"distance_along_it_angstrom": [0.0, 0.26, 0.94, 2.68, 3.99, 5.79, 7.14], "uncorrected_energy_eV": [0.0, 0.01, 0.02, 0.3, 0.65, 2.09, 0.56], "lengths_angstrom": {"Si128–H259": [1.49, 1.49, 1.49, 1.49, 1.49, 1.72, 2.34], "Si128–H260": [3.79, 3.85, 3.44, 2.96, 2.78, 1.7, 1.48], "H259–H261": [3.47, 3.37, 2.93, 2.03, 1.8, 1.19, 0.75], "H260–H261": [0.74, 0.74, 0.74, 0.74, 0.74, 0.96, 1.89]}}, "r²SCAN": {"distance_along_it_angstrom": [0.0, 0.94, 2.91, 4.17, 5.61, 7.04, 7.52], "uncorrected_energy_eV": [0.0, 0.03, 0.42, 0.81, 2.07, 0.63, 0.62], "lengths_angstrom": {"Si128–H259": [1.49, 1.49, 1.49, 1.5, 1.71, 2.36, 2.34], "Si128–H260": [3.8, 3.35, 2.91, 2.66, 1.7, 1.48, 1.48], "H259–H261": [3.46, 2.76, 1.93, 1.8, 1.19, 0.75, 0.75], "H260–H261": [0.74, 0.74, 0.74, 0.74, 0.97, 1.9, 1.89]}}}, "hydrogen's_vibrations_in_r²SCAN": {"moving_atoms_with_all_others_held": ["H259", "H260", "H261"], "harmonic_modes_per_cm": {"start": [93, 133, 169, 210, 245, 646, 732, 2148, 4406], "top": ["1189i", 311, 614, 632, 1111, 1141, 1472, 1865, 2091], "end": [143, 349, 412, 601, 642, 701, 978, 2151, 4225]}, "zero_point_energy_to_add_eV": {"barrier": {"H": 0.028, "D": 0.02}, "reverse_barrier": {"H": -0.06, "D": -0.042}, "reaction_energy": {"H": 0.088, "D": 0.062}}}, "rates": {"about": "Estimates as (kT/h) exp(−barrier/kT), with any zero-point term above, and with no entropy or tunnelling. They are for atoms that already lie as at that end, so the supply of a reactant isn't in them. A barrier under 0.15 eV has none, nor has a path with no top between its ends, or an end that is held or that lies over a dip. The isotope ratio is from the harmonic partition functions of the modes above. An error of 0.1 eV is a factor of 18 at 125 °C, and of 6 at 400 °C.", "forward at 125 °C": {"log10_per_second": {"HSE06": -13.9, "HISS": -15.7, "r²SCAN": -13.6, "r²SCAN+rVV10": -13.5, "RPBE": -14.7}, "spread_in_decades": 2.2, "rate_over_that_with_D_for_every_moving_H": 2.1}, "forward at 400 °C": {"log10_per_second": {"HSE06": -2.7, "HISS": -3.8, "r²SCAN": -2.6, "r²SCAN+rVV10": -2.5, "RPBE": -3.2}, "spread_in_decades": 1.3, "rate_over_that_with_D_for_every_moving_H": 2.1}, "reverse at 125 °C": {"log10_per_second": {"HSE06": -5.7, "HISS": -7.7, "r²SCAN": -4.7, "r²SCAN+rVV10": -4.5, "RPBE": -3.3}, "spread_in_decades": 4.4, "rate_over_that_with_D_for_every_moving_H": 2.7}, "reverse at 400 °C": {"log10_per_second": {"HSE06": 2.1, "HISS": 0.9, "r²SCAN": 2.7, "r²SCAN+rVV10": 2.8, "RPBE": 3.6}, "spread_in_decades": 2.7, "rate_over_that_with_D_for_every_moving_H": 2.2}}, "electrons_in_HSE06": {"gap of Si, eV": 1.13, "start": {"iao_charges": {"H259": -0.1, "H260": 0.0, "H261": -0.01, "Si128": 0.69}}, "top": {"iao_charges": {"H259": -0.23, "H260": -0.04, "H261": 0.15, "Si128": 0.73}}, "end": {"iao_charges": {"H259": -0.01, "H260": -0.11, "H261": 0.06, "Si128": 0.69}}}, "ends_in_HSE06": {"start": [{"atom": "H259", "bonds_angstrom": {"Si128": 1.486}}, {"atom": "H260", "bonds_angstrom": {"H261": 0.744}}, {"atom": "H261", "bonds_angstrom": {"H260": 0.744}}, {"atom": "Si128", "bonds_angstrom": {"H259": 1.486, "O181": 1.635, "Si112": 2.328, "Si117": 2.332}, "bond_angles_degrees": [104.2, 105.1, 109.2, 111.8, 112.6, 113.3]}], "end": [{"atom": "H259", "bonds_angstrom": {"H261": 0.755}}, {"atom": "H260", "bonds_angstrom": {"Si128": 1.484}}, {"atom": "H261", "bonds_angstrom": {"H259": 0.755}}, {"atom": "Si128", "bonds_angstrom": {"H260": 1.484, "O181": 1.62, "Si112": 2.342, "Si117": 2.349}, "bond_angles_degrees": [103.1, 104.4, 104.6, 109.6, 116.6, 116.7]}]}, "near_atoms_in_HSE06_angstrom": {"start": {"H261": [1.85, -2.0, 2.65], "H260": [1.7, -2.6, 2.24], "H259": [0.11, -0.34, 0.15], "Si128": [0.35, -1.21, -1.03], "O216": [-0.72, 2.65, 0.68], "O181": [0.8, -2.7, -0.51], "Si112": [2.14, -0.49, -2.33], "Si117": [-1.56, -1.57, -2.32], "Si129": [-1.05, 3.09, -0.86], "O213": [0.65, 0.41, 3.41], "O256": [3.51, 0.29, 0.45], "O199": [-1.23, -1.49, 3.4], "Si118": [-2.79, 1.92, -1.99], "Si119": [0.99, 3.24, -2.11], "Si162": [-0.82, -0.02, 3.93], "Si110": [1.56, 1.43, -3.53], "Si153": [-0.27, 3.68, 1.85], "Si123": [4.02, -0.37, -0.94], "Si108": [-2.11, 0.29, -3.58], "O247": [3.02, 1.51, 2.7], "Si130": [1.32, -4.19, -0.88], "Si99": [-0.25, 0.83, -4.92], "O197": [1.41, -4.81, 0.63], "Si107": [-0.94, -3.44, -3.63], "Si101": [2.74, -2.32, -3.66], "H139": [4.37, -1.64, 2.88], "O230": [-0.73, -3.62, 4.76], "O243": [1.39, -4.99, 4.33], "O140": [3.95, -4.59, 4.0], "Si165": [2.78, -5.69, 3.92]}, "top, those over 0.1 Å from the start": {"H261": [0.0, 0.0, 0.0], "H260": [0.23, -0.77, 0.53], "H259": [-0.16, 0.5, -1.08], "Si128": [0.33, -1.15, -1.12], "O181": [0.8, -2.67, -0.63]}, "end, those over 0.1 Å from the start": {"H261": [-0.2, 0.89, -0.66], "H260": [0.2, -0.64, 0.37], "H259": [-0.36, 0.88, -1.4], "Si128": [0.38, -1.29, -0.95], "O181": [0.85, -2.8, -0.6], "Si130": [1.36, -4.29, -0.91]}}, "run_times": ["r²SCAN relaxation in our DFT code (258 atoms): 66 s on 16 vCPUs (AMD EPYC).", "r²SCAN single point with a search for lower states in our DFT code, 4 runs (258 to 260 atoms): 119 to 263 s each on 16 vCPUs (AMD EPYC, AMD EPYC 9755, Intel Xeon).", "sketches of the reaction's routes from a model of springs, 2 runs: 5 s each on 2 vCPUs (AMD EPYC).", "searches for saddles and their ends with a learned potential, and not DFT, 2 runs (260 atoms): 52 to 172 s each on one shared H100.", "r²SCAN single point in our DFT code, 7 runs (260 atoms): 46 to 111 s each on 16 vCPUs (AMD EPYC, AMD EPYC 9755, Intel Xeon).", "r²SCAN relaxation of a reaction's end in our DFT code, 10 runs (260 atoms): 160 to 660 s each on 16 vCPUs (AMD EPYC, AMD EPYC 9755, Intel Xeon).", "r²SCAN elastic band in our DFT code, 2 runs (260 atoms): 1,516 to 4,395 s each on 16 vCPUs (Intel Xeon, Intel Xeon 6975P-C).", "HSE06 relaxation in our DFT code (258 atoms): 20 s on one H100.", "HSE06 single point with a search for lower states in our DFT code (258 atoms): 34 s on one H200.", "HSE06 relaxation of a reaction's end in our DFT code, 2 runs (260 atoms): 398 to 465 s each on 16 vCPUs (Intel Xeon).", "HSE06 elastic band in our DFT code (260 atoms): 3,133 s on 32 vCPUs (AMD EPYC).", "HSE06 single point with a search for lower states in our DFT code, 3 runs (260 atoms): 623 to 731 s each on 32 vCPUs (AMD EPYC, Intel Xeon).", "HISS single point with a search for lower states in our DFT code, 3 runs (260 atoms): 908 to 1,046 s each on 32 vCPUs (AMD EPYC 9755, Intel Xeon).", "HISS single point with a search for lower states in our DFT code (258 atoms): 60 s on one H200.", "RPBE single point with a search for lower states in our DFT code, 4 runs (258 to 260 atoms): 65 to 230 s each on 16 vCPUs (AMD EPYC, AMD EPYC 9755, Intel Xeon).", "r²SCAN+rVV10 single point with a search for lower states in our DFT code, 4 runs (258 to 260 atoms): 100 to 341 s each on 16 vCPUs (AMD EPYC, Intel Xeon, Intel Xeon Platinum 8259CL).", "r²SCAN displacements of hydrogen in our DFT code, 3 runs (260 atoms): 406 to 1,504 s each on 16 vCPUs (AMD EPYC, AMD EPYC 9755, Intel Xeon).", "search of the reaction's routes with the learned potential PET-MAD (260 atoms): 668 s on 16 vCPUs (Intel Xeon)."]}